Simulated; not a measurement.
{"formula": "EuZrS3", "space_group": "Pnma", "property": "band gap and magnetic moments under pressure", "method": {"name": "r²SCAN, from cells of slightly less and more volume with the shape and atoms relaxed, at 0 K", "program": "dft", "known_error": "In our tests of r²SCAN on nine mostly stiff crystals without moments, the gap's dE/d ln V was on average 1.0 eV from the measured one and its dE/dP 7 meV per GPa, though a soft crystal's error per GPa can be many times that, and those tests say nothing of a magnet's slopes."}, "notes": ["The remaining notes are on the crystal's structure and ground state.", "r²SCAN can make the volume of a compound of divalent Eu 5% too small.", "r²SCAN puts europium's filled 4f states too high, so the real gap may be much wider than r²SCAN's.", "r²SCAN can choose the wrong magnetic order, or give one to a crystal that really has none."], "caution": "Some of these results are doubtful; see the notes after them.", "values": {"gap_slope_with_pressure_meV_per_GPa": 3.1, "gap_slope_with_log_volume_eV": -0.23, "least_direct_gap_slope_with_log_volume_eV": -0.23, "log_moment_slope_with_log_volume": 0.04, "hydrostatic_bulk_modulus_GPa": 73.1}, "structure": {"cell": {"a": 7.153, "b": 9.689, "c": 6.621}, "sites": [["Eu", "4c", 0.0924, 0.25, 0.4674], ["Zr", "4a", 0, 0, 0], ["S", "4c", 0.4733, 0.25, 0.6141], ["S", "8d", 0.192, 0.5571, 0.6837]], "relaxed_in": "r²SCAN", "starting_structure": "a calculated one from the Materials Project"}, "ground_state": {"method": "r²SCAN", "program": "dft", "energy_above_hull_meV_per_atom": 0, "band_gap_eV": 0.06, "magnetic_order": "antiferromagnetic", "kind_of_order_is_decided_in_this_method": false}, "notes_on_the_results": {"notes": ["With 1% less and more volume (steps of 0.01 in ln V), and the shape and atoms relaxed, in the same magnetic order, the pressure changes by +0.74 and −0.72 GPa, which is a bulk modulus of 73.1 GPa. Each 1% of volume changes a by 0.19%, b by 0.32% and c by 0.49%.", "The r²SCAN gap changes by +3 meV when squeezed and by −2 meV when stretched, so dE/d ln V is −0.23 eV and dE/dP is 3.1 meV per GPa.", "The gap stays direct, so the least direct gap has nearly the same slope.", "The integral of the spin density's size, which is 1.40 μB per atom, changes by −0.04% when squeezed and by +0.04% when stretched, so d ln m/d ln V is 0.04.", "A slope of under 1 eV in the volume is within the method's error, so even its sign is unsure.", "The remaining notes are on the crystal's structure and ground state.", "The magnetic order is undecided, since the lowest states are too close to rank with confidence."]}, "run_times": {"this_property": ["r²SCAN relaxation in a fixed cell, 6 runs (20 atoms, 200 k-points, spin-polarised): from 59 s (1 step) to 2.8 min (4 steps) on 16 vCPUs (AMD EPYC), summing to 12 min.", "r²SCAN single point with band energies, 3 runs (20 atoms, 200 k-points, bands at 116 k-points, spin-polarised): 89 s to 1.8 min each on 16 vCPUs (AMD EPYC), summing to 4.8 min.", "Together these used 4.4 vCPU-hours."]}}